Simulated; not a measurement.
{"formula": "HfNb2Ge2", "space_group": "P4/mbm", "property": "orbital make-up of the electronic states", "method": {"name": "r²SCAN, with Löwdin's projections of the states", "program": "our DFT code", "known_error": "In our tests on 61 crystals, our DFT code and VASP agreed within 0.05 eV on a centre and 1 point on a share nine times in ten, but another choice of orbitals often changes a share by 10 to 60% of itself, and typically moves a centre by 0.1 eV, or by 0.3 for an early metal's d and 0.7 for a metal's p."}, "notes": ["Our DFT code projects the states on free atoms' orbitals, made orthogonal by Löwdin's method, and our own script averages over energy, so counts and shares are approximate.", "A shell's centre is the mean energy of the middle 80% of its filled states, over all its element's atoms, and its marks are the means around their 10% and 90% points. Its count includes its share of the bonds, so a formally empty shell has one too.", "Energies are from the Fermi level, and states are counted down to −17 eV. A shell may have gaps between its marks, so its centre is a mean and needn't be a level. Weight in a distant band can pull a mark far out, and the centre too.", "Densities of states are of both spins, and are converged to about 5%, except beside narrow peaks and in dips. Those at the Fermi level are averaged over about 0.1 eV, so beside a steep edge they take in its tail.", "The rest of the states lies in shells that aren't named, such as most elements' outer s, or in no orbital, as between the atoms. Most metals' empty p shells aren't projected on, so their neighbours' counts and shares take in part of that weight.", "These states are calculated without spin–orbit coupling, which would split Hf 5d."], "structure": {"cell": {"a": 6.971, "c": 3.551}, "sites": [["Hf", "2a", 0, 0, 0], ["Nb", "4h", 0.1686, 0.6686, 0.5], ["Ge", "4g", 0.3696, 0.8696, 0]], "relaxed_in": "r²SCAN", "starting_structure": "a calculated one from the Alexandria database"}, "values": {"filled_shells": {"Hf 5d": {"electrons_per_atom": 3.0, "centre_eV": -2.44, "lower_mark_eV": -6.5, "upper_mark_eV": -0.8}, "Nb 4d": {"electrons_per_atom": 4.4, "centre_eV": -2.61, "lower_mark_eV": -6.3, "upper_mark_eV": -0.8}, "Ge 4s": {"electrons_per_atom": 1.2, "centre_eV": -9.99, "lower_mark_eV": -11.6, "upper_mark_eV": -6.8}, "Ge 4p": {"electrons_per_atom": 2.8, "centre_eV": -4.05, "lower_mark_eV": -6.8, "upper_mark_eV": -2.1}}, "states_at_the_fermi_level_per_eV_per_atom": 0.23, "mean_states_per_eV_per_atom_in_ranges_from_the_fermi_level": {"−1.5 to 0 eV": 0.5, "−0.3 to 0 eV": 0.22, "0 to 0.3 eV": 0.27, "0 to 1.5 eV": 0.63}, "shares_at_the_fermi_level_percent": {"Nb 4d": 61, "Hf 5d": 27, "Ge 4p": 7, "Ge 4s": 1, "the rest": 4}, "states_at_the_fermi_level_per_eV_per_atom_of_its_element": {"Hf 5d": 0.31, "Nb 4d": 0.36, "Ge 4s": 0.003, "Ge 4p": 0.043}}, "ground_state": {"method": "r²SCAN", "program": "our DFT code", "energy_above_hull_meV_per_atom": 47, "magnetic_order": "none"}, "notes_on_the_results": {"notes": ["Within 1.5 eV of the Fermi level the density of states, per eV and atom and averaged over about 0.1 eV, is highest (0.93) at −1.20 eV. Within 1.5 eV of the Fermi level it is lowest (0.21) at −0.15 eV."]}, "run_times": {"this_property": ["Our DFT code, r²SCAN single point with density of states (10 atoms, 250 k-points, 1,900-point k-mesh for the density of states): 26 s on 16 vCPUs (AMD EPYC)."]}}